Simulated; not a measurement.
{"formula": "Sc12Co5Sb", "space_group": "Immm", "property": "magnetic ground state among collinear orders", "method": {"name": "r²SCAN", "program": "dft", "known_error": "On metals of V to Ni other than oxides and halides in our tests, it told rightly whether a magnet has a net moment or is an antiferromagnet in 82 of 96, made strong magnets' net moments 14% too large on average, and gave moments to 13 of 22 that have no magnetic order. Its competing phases and elements may have used any of our builds. Put on one zero, their energies agreed within 0.13 meV per atom in nine of ten, but about one magnetic run in fifty ended in another state."}, "notes": ["The moments are spins alone, and a site's is that within a sphere whose radius is about 0.4 of its atom's shortest bond.", "A label such as Sc1 counts that element's sites, in the structure's order.", "The values with spin–orbit coupling rest on a further run, with no atom moved and the spins started along c. All the others leave it out.", "Moments that are too large can reverse the polarisation's sign, as they do in iron.", "In our tests r²SCAN made most magnetic metals' net moments too large, a few by over half. A weak moment can be several times too large, and even a large one may not be real."], "caution": "Some of these results are doubtful; see the notes after them.", "structure": {"cell": {"a": 8.738, "b": 8.761, "c": 9.154}, "sites": [["Sc", "8l", 0, 0.201, 0.219], ["Sc", "8m", 0.3033, 0, 0.3123], ["Sc", "8n", 0.2781, 0.1829, 0], ["Co", "2a", 0, 0, 0], ["Co", "4g", 0, 0.3681, 0], ["Co", "4j", 0.5, 0, 0.117], ["Sb", "2c", 0.5, 0.5, 0]], "relaxed_in": "r²SCAN", "starting_structure": "a calculated one from the Alexandria database"}, "values": {"magnetic_order": "ferrimagnetic", "kind_of_order_is_decided_in_this_method": false, "net_moment_μB_per_formula_unit": 0.2, "magnetisation_T": 0.007, "site_moments_μB": {"Sc1": [0.13, -0.13], "Sc2": [0.07, 0.03, -0.02], "Sc3": [0.07, -0.02], "Co1": [1.36, -1.36], "Co2": [0.68, -0.68], "Co3": [-0.13, -0.26]}, "spin_polarisation_at_fermi_level_percent": -1, "with_spin_orbit": {"sizes_of_spin_moments_μB": {"Co": {"from": 0.1, "to": 1.35}}, "net_spin_moment_μB_per_formula_unit": 0.18}, "without_it_on_the_same_k_points": {"sizes_of_spin_moments_μB": {"Co": {"from": 0.12, "to": 1.36}}, "net_spin_moment_μB_per_formula_unit": 0.2}, "list_of_orders": [{"order": "the ground state's order (spins opposed in none of the Co2–Co2 pairs at 2.31 Å, none of the Co1–Co2 pairs at 3.22 Å, all of the Co2–Co3 pairs at 3.69 Å, half of the Co1–Co3 pairs at 4.50 Å and half of the Co1–Co2 pairs at 6.43 Å)", "energy_meV_per_magnetic_atom": -4.4}, {"order": "spins opposed in none of the Co2–Co2 pairs at 2.31 Å, none of the Co1–Co2 pairs at 3.22 Å and half at 6.43 Å (0.7 to 1.3 μB on only 3/5 of the Co)", "energy_meV_per_magnetic_atom": -3.9}, {"order": "parallel spins", "energy_meV_per_magnetic_atom": 0}]}, "ground_state": {"method": "r²SCAN", "program": "dft", "energy_above_hull_meV_per_atom": 0}, "notes_on_the_results": {"notes": ["Another order lies about as low in the rougher runs, and the net moment is small, so the kind of order isn't decided.", "By their coarse meshes of k-points, the list's energies can be several meV off.", "The polarisation is averaged over about 0.1 eV, and is negative since it favours the minority spin.", "Spins are parallel out to 5.54 Å, and opposed in half of the Co1–Co2 pairs at 6.43 Å and in none of the Co2–Co2 pairs at 6.45 Å. That leaves out the Co atoms with smaller moments.", "This is the lowest state found from 12 collinear starts. The list's distances and energies, per magnetic atom, are from rougher runs with fewer k-points, on the structure relaxed from parallel spins. With the full k-points, and relaxed only where that promised a gain, this state lies 4.4 meV per magnetic atom below parallel spins. Relaxing this order promised next to no gain, so its structure is the one to which the parallel start relaxed. The list leaves out further states, from +1.1 up. The atoms that count as magnetic here are 3/5 of the Co."]}}